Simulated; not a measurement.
{"formula": "Li8HgGa2", "space_group": "R-3m", "property": "relaxed structure and formation energy", "method": {"name": "r²SCAN", "program": "our DFT code", "known_error": "On alloys and other crystals with few anions or none in our tests, it missed measured formation enthalpies by 0.05 eV per atom and volumes by 1.5% on average. Its competing phases and elements may have used any of our builds. Put on one zero, their energies agreed within 0.13 meV per atom in nine of ten, but about one magnetic run in fifty ended in another state."}, "notes": ["A learned potential took the relaxation's first steps, and DFT finished it. No distortion of lower symmetry was looked for, except any that an order of spins or orbitals brings, so the crystal may be unstable against one.", "The values with spin–orbit coupling rest on a further run, with no atom moved. All the others leave it out. In our tests on six compounds, our DFT code and VASP differed by 0.01 eV per atom on average in the coupling's effect on the formation energy.", "The hull is built from a list of measured and predicted phases of these elements, in the same method. Most of those were relaxed by a learned potential and then loosely by DFT, which in a few left the potential's cell as it was.", "The states at the Fermi level are averaged over about 0.1 eV.", "A label such as Li1 counts that element's sites, in the structure's order.", "Our list of phases has no other structure of this formula, so none was compared."], "structure": {"cell": {"a": 4.523, "c": 30.187}, "sites": [["Li", "6c", 0, 0, 0.0923], ["Li", "6c", 0, 0, 0.1785], ["Li", "6c", 0, 0, 0.2678], ["Li", "6c", 0, 0, 0.3659], ["Hg", "3a", 0, 0, 0], ["Ga", "6c", 0, 0, 0.4577]], "relaxed_in": "r²SCAN", "before_relaxation": {"source": "a calculated one from the Open Quantum Materials Database", "space_group": "R-3m", "cell": {"a": 4.479, "c": 30.012}, "sites": [["Li", "6c", 0, 0, 0.0922], ["Li", "6c", 0, 0, 0.1783], ["Li", "6c", 0, 0, 0.2674], ["Li", "6c", 0, 0, 0.3657], ["Hg", "3a", 0, 0, 0], ["Ga", "6c", 0, 0, 0.4567]]}}, "values": {"formation_energy_eV_per_atom": -0.273, "energy_above_hull_meV_per_atom": 10, "cohesive_energy_eV_per_atom": 1.98, "band_gap_eV": 0.0, "states_at_fermi_level_per_eV_per_atom": 0.35, "unenhanced_sommerfeld_coefficient_mJ_per_K2_per_mol_of_atoms": 0.82, "density_g_per_cm3": 3.68, "volume_Å3_per_atom": 16.21, "magnetic_order": "none", "formation_energy_with_spin_orbit_eV_per_atom": -0.287, "band_gap_with_spin_orbit_eV": 0.0, "states_at_fermi_level_with_spin_orbit_per_eV_per_atom": 0.34, "dimensions_of_bonding": 3, "is_polar": false, "nearest_neighbours_Å": {"Ga–Ga": 2.55, "Li–Li": 2.6, "Li–Ga": 2.77, "Li–Hg": 2.79}, "neighbours": {"Li1": "10 Li (4 at 2.60 to 2.73 and 6 at 3.17 to 3.22 Å), 3 Ga at 2.78 Å and 1 Hg at 2.79 Å", "Li2": "5 Li (1 at 2.60, 1 at 2.70 and 3 at 2.71 Å) and 6 Ga (3 at 2.77 and 3 at 3.08 Å)", "Li3": "8 Li at 2.70 to 2.96 Å, 3 Ga at 3.16 Å and 3 Hg at 3.28 Å", "Li4": "1 Ga at 2.77 Å, 3 Hg at 2.79 Å and 10 Li at 2.79 to 3.27 Å", "Hg": "14 Li (8 at 2.79 and 6 at 3.28 Å)", "Ga": "1 Ga at 2.55 Å and 13 Li at 2.77 to 3.16 Å"}, "lowest_mixture_of_other_formulas": [{"formula": "Li2Ga", "space_group": "Cmcm", "share_of_atoms": 0.545, "formation_energy_eV_per_atom": -0.323, "structure_is_from": "the Materials Project"}, {"formula": "Li4Hg", "space_group": "I4/m", "share_of_atoms": 0.455, "formation_energy_eV_per_atom": -0.236, "structure_is_from": "Alexandria"}], "energy_above_that_mixture_meV_per_atom": 10}, "notes_on_the_results": {"notes": ["The formation energy is relative to bcc Li, solid Hg and α-Ga.", "The relaxed crystal is itself among the listed phases, one from OQMD.", "No moments survive from a start with parallel spins."]}, "run_times": {"relaxation_and_ground_state": ["The learned potential PET-MAD, first guess at the structure, which DFT may not use (11 atoms): 12 s on 4 vCPUs (Intel Xeon).", "Our DFT code, r²SCAN single point, 4 runs (11 atoms): from 6 s (242 k-points, light settings) to 12 s (242 k-points, spin-polarised, light settings) on 4 vCPUs (Intel Xeon), summing to 38 s.", "Our DFT code, r²SCAN relaxation, 2 runs (11 atoms): 7 s (256 k-points, 5 steps) and 10 s (578 k-points, 4 steps) on 16 vCPUs (Intel Xeon).", "Our DFT code, r²SCAN single point with band energies (11 atoms, 338 k-points, bands at 156 k-points): 9 s on 16 vCPUs (Intel Xeon).", "Our DFT code, r²SCAN single point with density of states (11 atoms, 121 k-points, 968-point k-mesh for the density of states): 6 s on 16 vCPUs (AMD EPYC).", "Our DFT code, r²SCAN+SOC single point with density of states (11 atoms, 121 k-points, 968-point k-mesh for the density of states): 8 s on 16 vCPUs (Intel Xeon).", "Together these used 14 vCPU-minutes."]}}